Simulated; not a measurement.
{"material": "BiInO₃/LaLuO₃ on LaLuO₃(001)", "family": "junctions of perovskite oxides", "design": {"substrate": "LaLuO3", "face": "001", "first": "BiInO3", "second": "LaLuO3"}, "junction": "BiInO₃/LaLuO₃ on LaLuO₃(001)", "structure": "perovskite", "substrate": "LaLuO₃", "face": "(001)", "method": {"program": "dft", "version": "0.2.0 for most permittivities and relaxations of superlattices", "settings": "PAW at 520 eV. Each layer is relaxed in r²SCAN as a strained bulk crystal. Its band edges are those of a dielectric-dependent hybrid, which is PBE0 with its share of exact exchange set once to the inverse of the layer's electronic permittivity in r²SCAN. r²SCAN adds the shifts from a finer k-mesh and from spin–orbit coupling. The potentials at the atoms of an r²SCAN superlattice line up the two layers, whose middles are held while the interfaces relax, and the barriers are the mean of its two interfaces'."}, "check_against_measurements": {"summary": "The barrier for holes was compared with five measured junctions (Schafranek et al., 2011; Treske et al., 2015; Baniecki et al., 2017; Kim et al., 2019; Hoffmann et al., 2026), which are too few for a verdict. Two of the five are photoemission values that their authors think 0.3 and 0.4 eV too small, and two more junctions were left out since laboratories disagree. Its mean error was 0.58 eV in a value, more than the measured values' mean size of 0.34 eV, and 0.43 eV in a change between two junctions, which beats predicting no change (0.73 eV) only through one of the five. Two barriers calculated as 1.1 eV were measured as 0.16 and 0.30 eV, and one calculated as −0.54 eV as 0.15 eV. HSE06, which hadn't been chosen beforehand, did better on the same five, with 0.37 eV in a value and 0.16 eV in a change. The barrier for electrons did worse than predicting no change, with a mean error of 1.2 eV on six junctions, whose values were derived from valence offsets and gaps, or from tunnelling fits that their authors call underestimates (Kim et al., 2017 and 2019; Cho et al., 2021). Alloys and the gaps are unchecked.", "properties": {"barrier for holes": {"bar": "missed, with too few cases, an error in a change of 0.43 eV, against a bar of 0.35 and 0.73 for predicting no change, and an error in a value of 0.58 eV, against a bar of 0.17", "least_change_taken_as_resolved": "0.75 eV"}}, "failed": {"barrier for electrons": "an error in a change of 0.83 eV, against a bar of 0.13 and 0.27 for predicting no change"}}, "warnings": "An alloy is one small ordered cell, the interfaces are undoped, and the atoms don't vibrate. Whether a layer could be grown, or would relax its strain, separate or take another structure, is untested. Each bulk layer keeps a centre of inversion, so a ferroelectric is calculated unpolarised. The superlattice's free planes can polarise. In five junctions with a titanate, barring their moves in the plane changed the r²SCAN line-up by up to 0.05 eV. Relaxed in the DFT code's r²SCAN, eleven alloys' lattice constants lay from 0.1% below to 0.8% above the interpolated ones, so an alloy's strains can be out by that much. Two B cations in equal amounts are in rock-salt order, whose gap may be far from a random alloy's. The layers share an AO plane at one interface and a BO₂ plane at the other, and the barriers are the mean of the two. Those planes leave no charge even where the cations' valences differ, so any electron gas is left out.", "definitions": "The barrier for electrons is the second layer's conduction edge less the first's, and that for holes is the first's valence edge less the second's. Of the four methods, the last is the result, and the only one that the check against measurements speaks of. The substrate only sets the lattice in the plane. Strain is positive under tension, against a lattice that in an alloy is interpolated linearly between calculated ones.", "barriers_from_the_first_layer_into_the_second_eV": {"r²SCAN": {"electrons": 1.747, "holes": -0.011}, "HSE06": {"electrons": 2.237, "holes": 0.479}, "dielectric-dependent hybrid": {"electrons": 2.412, "holes": 0.716}, "that hybrid with spin–orbit coupling": {"electrons": 2.783, "holes": 0.479}}, "calculated_alignment": "straddling (type I)", "layers": [{"material": "BiInO₃", "is_an_ordered_model_of_an_alloy": false, "strains_along_the_cell_vectors_in_the_plane_percent": [2.12, 2.12], "principal_strains_in_the_plane_percent": [2.12, 2.12], "strain_along_the_growth_percent": -2.37, "mean_bonds_A": {"In–O": 2.202}, "mean_B_O_B_angles_degrees": {"in the plane": 140.6, "across the plane": 135.0}, "electronic_permittivity_r2scan": 5.82, "share_of_exact_exchange": 0.172, "orbitals_of_the_edges_r2scan": {"valence": {"O 2p": 0.779, "In 4d": 0.005, "Bi 6s": 0.195, "Bi 6p": 0.019}, "conduction": {"O 2s": 0.155, "O 2p": 0.068, "In 5s": 0.305, "In 5p": 0.052, "Bi 6s": 0.017, "Bi 6p": 0.403}}, "gap_eV": {"r²SCAN": 2.851, "HSE06": 3.526, "dielectric-dependent hybrid": 3.639, "that hybrid with spin–orbit coupling": 3.3}, "structure_before_relaxing_A": {"symbols": ["O", "O", "O", "O", "O", "O", "O", "O", "O", "O", "O", "O", "In", "In", "In", "In", "Bi", "Bi", "Bi", "Bi"], "cell": [[5.915, 0.0, 0.0], [0.0, 5.915, 0.0], [0.0, 0.0, 8.088374]], "positions": [[1.330875, 1.626625, -0.202212], [4.288375, 1.330875, 0.202212], [1.626625, 4.584125, -0.202212], [4.584125, 4.288375, 0.202212], [0.295745, 0.0, 2.022093], [2.661755, 2.9575, 2.022093], [1.330875, 1.626625, 4.246399], [4.288375, 1.330875, 3.841974], [1.626625, 4.584125, 4.246399], [4.584125, 4.288375, 3.841974], [-0.295745, 0.0, 6.06628], [3.253245, 2.9575, 6.06628], [0.0, 0.0, 0.0], [2.9575, 2.9575, 0.0], [0.0, 0.0, 4.044187], [2.9575, 2.9575, 4.044187], [2.9575, 0.0, 2.022093], [0.0, 2.9575, 2.022093], [2.9575, 0.0, 6.06628], [0.0, 2.9575, 6.06628]]}, "structure_after_relaxing_A": {"symbols": ["O", "O", "O", "O", "O", "O", "O", "O", "O", "O", "O", "O", "In", "In", "In", "In", "Bi", "Bi", "Bi", "Bi"], "cell": [[5.915, 0.0, 0.0], [0.0, 5.915, 0.0], [0.0, 0.0, 7.996914]], "positions": [[1.031612, 1.861251, 7.53353], [3.989112, 1.096249, 0.463384], [1.925888, 4.818751, 7.53353], [4.883388, 4.053749, 0.463384], [0.792359, 0.241139, 1.999229], [2.165141, 3.198639, 1.999229], [1.031612, 1.861251, 4.461841], [3.989112, 1.096249, 3.535073], [1.925888, 4.818751, 4.461841], [4.883388, 4.053749, 3.535073], [5.122641, -0.241139, 5.997686], [3.749859, 2.716361, 5.997686], [0.0, 0.0, -0.0], [2.9575, 2.9575, -0.0], [0.0, 0.0, 3.998457], [2.9575, 2.9575, 3.998457], [2.988034, -0.212948, 1.999229], [-0.030534, 2.744552, 1.999229], [2.926966, 0.212948, 5.997686], [0.030534, 3.170448, 5.997686]]}}, {"material": "LaLuO₃", "is_an_ordered_model_of_an_alloy": false, "strains_along_the_cell_vectors_in_the_plane_percent": [0.0, 0.0], "principal_strains_in_the_plane_percent": [0.0, 0.0], "strain_along_the_growth_percent": 0.03, "mean_bonds_A": {"Lu–O": 2.211}, "warning": "The spin–orbit shift of a valence edge with Lu 4f in it is r²SCAN's, and is too large. In LaLuO₃ the DFT code gives 0.21 eV in r²SCAN, and 0.04 eV in the hybrid itself.", "mean_B_O_B_angles_degrees": {"in the plane": 143.3, "across the plane": 139.9}, "electronic_permittivity_r2scan": 4.36, "share_of_exact_exchange": 0.229, "orbitals_of_the_edges_r2scan": {"valence": {"O 2p": 0.685, "Lu 5p": 0.006, "Lu 4f": 0.269, "La 5p": 0.005, "La 5d": 0.026, "La 4f": 0.008}, "conduction": {"O 2p": 0.017, "Lu 5d": 0.306, "La 5d": 0.125, "La 4f": 0.551}}, "gap_eV": {"r²SCAN": 4.587, "HSE06": 6.241, "dielectric-dependent hybrid": 6.767, "that hybrid with spin–orbit coupling": 6.562}, "structure_before_relaxing_A": {"symbols": ["O", "O", "O", "O", "O", "O", "O", "O", "O", "O", "O", "O", "Lu", "Lu", "Lu", "Lu", "La", "La", "La", "La"], "cell": [[5.915, 0.0, 0.0], [0.0, 5.915, 0.0], [0.0, 0.0, 8.365]], "positions": [[1.330875, 1.626625, -0.209127], [4.288375, 1.330875, 0.209127], [1.626625, 4.584125, -0.209127], [4.584125, 4.288375, 0.209127], [0.295747, 0.0, 2.09125], [2.661753, 2.9575, 2.09125], [1.330875, 1.626625, 4.391627], [4.288375, 1.330875, 3.973373], [1.626625, 4.584125, 4.391627], [4.584125, 4.288375, 3.973373], [-0.295747, 0.0, 6.27375], [3.253247, 2.9575, 6.27375], [0.0, 0.0, 0.0], [2.9575, 2.9575, 0.0], [0.0, 0.0, 4.1825], [2.9575, 2.9575, 4.1825], [2.9575, 0.0, 2.09125], [0.0, 2.9575, 2.09125], [2.9575, 0.0, 6.27375], [0.0, 2.9575, 6.27375]]}, "structure_after_relaxing_A": {"symbols": ["O", "O", "O", "O", "O", "O", "O", "O", "O", "O", "O", "O", "Lu", "Lu", "Lu", "Lu", "La", "La", "La", "La"], "cell": [[5.915, 0.0, 0.0], [0.0, 5.915, 0.0], [0.0, 0.0, 8.367468]], "positions": [[1.164442, 1.797795, 7.836551], [4.121942, 1.159705, 0.530917], [1.793058, 4.755295, 7.836551], [4.750558, 4.117205, 0.530917], [0.707586, 0.289029, 2.091867], [2.249914, 3.246529, 2.091867], [1.164442, 1.797795, 4.714651], [4.121942, 1.159705, 3.652817], [1.793058, 4.755295, 4.714651], [4.750558, 4.117205, 3.652817], [5.207414, -0.289029, 6.275601], [3.665086, 2.668471, 6.275601], [0.0, 0.0, -0.0], [2.9575, 2.9575, -0.0], [0.0, 0.0, 4.183734], [2.9575, 2.9575, 4.183734], [3.028921, -0.263099, 2.091867], [-0.071421, 2.694401, 2.091867], [2.886079, 0.263099, 6.275601], [0.071421, 3.220599, 6.275601]]}}], "superlattice": {"thicknesses_A": {"BiInO₃": 22.0, "LaLuO₃": 27.2}, "atoms_held": [1, 3, 6, 8, 11, 14, 17, 20, 23, 26, 29, 31, 34, 36, 39, 42, 45, 48, 51, 53, 56, 59, 63, 66, 70, 73, 76, 79, 82, 85, 89, 92, 95, 98, 102, 105, 108, 111, 115, 118], "structure_before_relaxing_A": {"symbols": ["O", "O", "O", "O", "O", "O", "O", "O", "O", "O", "O", "O", "O", "O", "O", "O", "O", "O", "O", "O", "O", "O", "O", "O", "O", "O", "O", "O", "O", "O", "O", "O", "O", "In", "In", "In", "In", "In", "In", "In", "In", "In", "In", "In", "Bi", "Bi", "Bi", "Bi", "Bi", "Bi", "Bi", "Bi", "Bi", "Bi", "Bi", "O", "O", "O", "O", "O", "O", "O", "O", "O", "O", "O", "O", "O", "O", "O", "O", "O", "O", "O", "O", "O", "O", "O", "O", "O", "O", "O", "O", "O", "O", "O", "O", "O", "O", "O", "O", "O", "O", "O", "Lu", "Lu", "Lu", "Lu", "Lu", "Lu", "Lu", "Lu", "Lu", "Lu", "Lu", "Lu", "Lu", "La", "La", "La", "La", "La", "La", "La", "La", "La", "La", "La", "La", "La"], "cell": [[5.915, 0.0, 0.0], [0.0, 5.915, 0.0], [0.0, 0.0, 49.185784]], "positions": [[1.031612, 1.861251, 48.7224], [1.031612, 1.861251, 7.53353], [1.031612, 1.861251, 15.530444], [3.989112, 1.096249, 8.460298], [3.989112, 1.096249, 16.457212], [1.925888, 4.818751, 48.7224], [1.925888, 4.818751, 7.53353], [1.925888, 4.818751, 15.530444], [4.883388, 4.053749, 8.460298], [4.883388, 4.053749, 16.457212], [0.792359, 0.241139, 1.999229], [0.792359, 0.241139, 9.996143], [0.792359, 0.241139, 17.993057], [2.165141, 3.198639, 1.999229], [2.165141, 3.198639, 9.996143], [2.165141, 3.198639, 17.993057], [1.031612, 1.861251, 4.461841], [1.031612, 1.861251, 12.458755], [1.031612, 1.861251, 20.455669], [3.989112, 1.096249, 3.535073], [3.989112, 1.096249, 11.531987], [3.989112, 1.096249, 19.528901], [1.925888, 4.818751, 4.461841], [1.925888, 4.818751, 12.458755], [1.925888, 4.818751, 20.455669], [4.883388, 4.053749, 3.535073], [4.883388, 4.053749, 11.531987], [4.883388, 4.053749, 19.528901], [5.122641, 5.673861, 5.997686], [5.122641, 5.673861, 13.9946], [3.749859, 2.716361, 5.997686], [3.749859, 2.716361, 13.9946], [3.749859, 2.716361, 21.991514], [0.0, 0.0, -0.0], [0.0, 0.0, 7.996914], [0.0, 0.0, 15.993828], [2.9575, 2.9575, 7.996914], [2.9575, 2.9575, 15.993828], [0.0, 0.0, 3.998457], [0.0, 0.0, 11.995371], [0.0, 0.0, 19.992285], [2.9575, 2.9575, 3.998457], [2.9575, 2.9575, 11.995371], [2.9575, 2.9575, 19.992285], [2.988034, 5.702052, 1.999229], [2.988034, 5.702052, 9.996143], [2.988034, 5.702052, 17.993057], [5.884466, 2.744552, 1.999229], [5.884466, 2.744552, 9.996143], [5.884466, 2.744552, 17.993057], [2.926966, 0.212948, 5.997686], [2.926966, 0.212948, 13.9946], [0.030534, 3.170448, 5.997686], [0.030534, 3.170448, 13.9946], [0.030534, 3.170448, 21.991514], [1.164442, 1.797795, 23.552464], [1.164442, 1.797795, 31.919932], [1.164442, 1.797795, 40.2874], [4.121942, 1.159705, 24.614298], [4.121942, 1.159705, 32.981766], [4.121942, 1.159705, 41.349234], [4.121942, 1.159705, 0.530917], [1.793058, 4.755295, 23.552464], [1.793058, 4.755295, 31.919932], [1.793058, 4.755295, 40.2874], [4.750558, 4.117205, 24.614298], [4.750558, 4.117205, 32.981766], [4.750558, 4.117205, 41.349234], [4.750558, 4.117205, 0.530917], [0.707586, 0.289029, 26.175248], [0.707586, 0.289029, 34.542716], [0.707586, 0.289029, 42.910184], [2.249914, 3.246529, 26.175248], [2.249914, 3.246529, 34.542716], [2.249914, 3.246529, 42.910184], [1.164442, 1.797795, 28.798032], [1.164442, 1.797795, 37.1655], [1.164442, 1.797795, 45.532968], [4.121942, 1.159705, 27.736197], [4.121942, 1.159705, 36.103666], [4.121942, 1.159705, 44.471134], [1.793058, 4.755295, 28.798032], [1.793058, 4.755295, 37.1655], [1.793058, 4.755295, 45.532968], [4.750558, 4.117205, 27.736197], [4.750558, 4.117205, 36.103666], [4.750558, 4.117205, 44.471134], [5.207414, 5.625971, 21.991514], [5.207414, 5.625971, 30.358981], [5.207414, 5.625971, 38.72645], [5.207414, 5.625971, 47.093918], [3.665086, 2.668471, 30.358981], [3.665086, 2.668471, 38.72645], [3.665086, 2.668471, 47.093918], [0.0, -0.0, 24.08338], [0.0, -0.0, 32.450848], [0.0, -0.0, 40.818316], [2.9575, 2.9575, 24.08338], [2.9575, 2.9575, 32.450848], [2.9575, 2.9575, 40.818316], [2.9575, 2.9575, 0.0], [0.0, -0.0, 28.267114], [0.0, -0.0, 36.634582], [0.0, -0.0, 45.00205], [2.9575, 2.9575, 28.267114], [2.9575, 2.9575, 36.634582], [2.9575, 2.9575, 45.00205], [3.028921, 5.651901, 26.175248], [3.028921, 5.651901, 34.542716], [3.028921, 5.651901, 42.910184], [5.843579, 2.694401, 26.175248], [5.843579, 2.694401, 34.542716], [5.843579, 2.694401, 42.910184], [2.886079, 0.263099, 21.991514], [2.886079, 0.263099, 30.358981], [2.886079, 0.263099, 38.72645], [2.886079, 0.263099, 47.093918], [0.071421, 3.220599, 30.358981], [0.071421, 3.220599, 38.72645], [0.071421, 3.220599, 47.093918]]}, "structure_after_relaxing_A": {"symbols": ["O", "O", "O", "O", "O", "O", "O", "O", "O", "O", "O", "O", "O", "O", "O", "O", "O", "O", "O", "O", "O", "O", "O", "O", "O", "O", "O", "O", "O", "O", "O", "O", "O", "In", "In", "In", "In", "In", "In", "In", "In", "In", "In", "In", "Bi", "Bi", "Bi", "Bi", "Bi", "Bi", "Bi", "Bi", "Bi", "Bi", "Bi", "O", "O", "O", "O", "O", "O", "O", "O", "O", "O", "O", "O", "O", "O", "O", "O", "O", "O", "O", "O", "O", "O", "O", "O", "O", "O", "O", "O", "O", "O", "O", "O", "O", "O", "O", "O", "O", "O", "O", "Lu", "Lu", "Lu", "Lu", "Lu", "Lu", "Lu", "Lu", "Lu", "Lu", "Lu", "Lu", "Lu", "La", "La", "La", "La", "La", "La", "La", "La", "La", "La", "La", "La", "La"], "cell": [[5.915, 0.0, 0.0], [0.0, 5.915, 0.0], [0.0, 0.0, 49.185784]], "positions": [[1.203621, 1.725381, 48.613512], [1.031612, 1.861251, 7.53353], [1.026371, 1.858418, 15.534769], [3.989112, 1.096249, 8.460298], [3.993858, 1.090587, 16.46259], [1.764147, 4.687774, 48.590451], [1.925888, 4.818751, 7.53353], [1.922991, 4.813313, 15.521631], [4.883388, 4.053749, 8.460298], [4.899845, 4.036136, 16.442361], [0.804968, 0.238011, 1.993089], [0.792359, 0.241139, 9.996143], [0.787546, 0.241626, 17.997798], [2.161192, 3.1817, 2.027464], [2.165141, 3.198639, 9.996143], [2.169866, 3.17069, 17.976369], [1.025477, 1.857798, 4.472494], [1.031612, 1.861251, 12.458755], [1.123355, 1.794689, 20.523592], [3.98446, 1.094065, 3.524891], [3.989112, 1.096249, 11.531987], [3.973294, 1.063594, 19.545763], [1.929484, 4.822321, 4.477117], [1.925888, 4.818751, 12.458755], [1.87312, 4.758118, 20.447489], [4.890923, 4.052019, 3.522513], [4.883388, 4.053749, 11.531987], [4.889023, 4.014507, 19.52261], [5.122924, 5.674507, 5.992935], [5.122641, 5.673861, 13.9946], [3.75131, 2.720112, 5.99549], [3.749859, 2.716361, 13.9946], [3.74537, 2.673692, 21.999047], [0.011297, -0.010492, -0.050427], [0.0, 0.0, 7.996914], [0.001935, -0.007595, 15.993245], [2.9575, 2.9575, 7.996914], [2.96028, 2.954505, 15.989555], [0.012424, -0.003781, 3.991034], [0.0, 0.0, 11.995371], [0.008457, -0.042932, 20.007894], [2.95133, 2.962223, 4.003958], [2.9575, 2.9575, 11.995371], [2.980855, 2.974768, 19.979377], [3.001812, 5.721471, 2.004599], [2.988034, 5.702052, 9.996143], [2.980583, 5.707245, 18.003086], [5.901037, 2.748016, 2.003192], [5.884466, 2.744552, 9.996143], [5.892437, 2.727689, 17.963111], [2.927718, 0.214034, 6.003656], [2.926966, 0.212948, 13.9946], [0.032175, 3.170747, 5.999822], [0.030534, 3.170448, 13.9946], [0.075724, 3.101786, 21.970561], [1.130607, 1.876181, 23.518769], [1.164442, 1.797795, 31.919932], [1.164826, 1.798691, 40.286738], [4.157424, 1.207471, 24.612061], [4.121942, 1.159705, 32.981766], [4.123169, 1.161824, 41.349034], [4.009912, 1.01699, 0.419115], [1.952408, 4.905794, 23.720455], [1.793058, 4.755295, 31.919932], [1.792877, 4.756263, 40.287539], [4.737048, 4.172926, 24.683655], [4.750558, 4.117205, 32.981766], [4.7496, 4.11975, 41.351185], [4.924988, 3.988885, 0.403085], [0.714896, 0.31943, 26.176717], [0.707586, 0.289029, 34.542716], [0.707102, 0.2911, 42.908292], [2.25754, 3.22751, 26.179167], [2.249914, 3.246529, 34.542716], [2.251088, 3.245473, 42.906526], [1.174745, 1.800604, 28.808091], [1.164442, 1.797795, 37.1655], [1.170933, 1.794714, 45.527376], [4.144607, 1.182249, 27.729554], [4.121942, 1.159705, 36.103666], [4.125196, 1.162447, 44.468078], [1.798319, 4.76192, 28.795997], [1.793058, 4.755295, 37.1655], [1.791944, 4.754042, 45.513299], [4.759531, 4.122627, 27.759575], [4.750558, 4.117205, 36.103666], [4.749635, 4.121873, 44.475343], [5.247819, 5.729636, 22.010787], [5.210195, 5.633391, 30.360213], [5.207414, 5.625971, 38.72645], [5.214544, 5.633095, 47.096658], [3.667061, 2.670008, 30.362874], [3.665086, 2.668471, 38.72645], [3.659458, 2.673266, 47.09153], [0.023126, -0.021569, 24.09377], [0.0, 0.0, 32.450848], [-0.000199, 0.001562, 40.817253], [2.974875, 2.999791, 24.119008], [2.9575, 2.9575, 32.450848], [2.958037, 2.95806, 40.816912], [2.964765, 2.9582, -0.039319], [0.005854, 0.006438, 28.2715], [0.0, 0.0, 36.634582], [0.00327, 0.004027, 44.995462], [2.962004, 2.96587, 28.273511], [2.9575, 2.9575, 36.634582], [2.956705, 2.957392, 44.993905], [3.036018, 5.670245, 26.160926], [3.028921, 5.651901, 34.542716], [3.028981, 5.652714, 42.909164], [5.834359, 2.6927, 26.198469], [5.843579, 2.694401, 34.542716], [5.843707, 2.697581, 42.910469], [2.93484, 0.276112, 22.023698], [2.886317, 0.267003, 30.362632], [2.886079, 0.263099, 38.72645], [2.872036, 0.26374, 47.085111], [0.071077, 3.223804, 30.359682], [0.071421, 3.220599, 38.72645], [0.080747, 3.229033, 47.101322]]}}, "run_times": ["r²SCAN relaxation of a strained layer in the DFT code, 4 runs (20 atoms): 35 to 96 s each on 16 vCPUs (AMD EPYC).", "r²SCAN bands and permittivity of a strained layer in the DFT code, 2 runs (20 atoms): 71 to 189 s each on 16 vCPUs (AMD EPYC).", "r²SCAN, HSE06, dielectric-dependent hybrid and spin–orbit levels of a strained layer in the DFT code, 2 runs (20 atoms): 102 to 180 s each on 16 vCPUs (AMD EPYC).", "r²SCAN relaxation of the superlattice (120 atoms): 257 s on 16 vCPUs (AMD EPYC)."]}